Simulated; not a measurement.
{"material": "amorphous SiO₂/largely crystalline HfO₂ with an oxide layer of Rb", "family": "dipole layers between amorphous silica and largely crystalline hafnia", "design": {"dopant": "Rb", "codopant": null, "share": 50}, "added_cations_1e14_per_cm2": {"Rb": 7.26}, "method": "Learned potentials made this structure. NEP89 quenched the two films, and PET-MAD relaxed them, and then, with every mass set to 25 u, melted the middle of the stack at 5000 K, held it at 3200 K for 4.5 ps, cooled it to 1400 K in 9 ps and then to 100 K, and relaxed it. r²SCAN at 500 eV (PAW, Γ point, dipole correction) then relaxed it for up to 12 steps, towards 0.12 eV/Å. Atoms tagged 0 stayed where the potentials put them, and those tagged 2 moved as one body. The undoped stacks' and crystalline oxides' values were calculated beforehand in the DFT code, with the same PAW files. A threshold shift is the vacuum step of a blank, which is the same stack with a layer of HfO₂, less this stack's.", "check_against_measurements": "This method missed its check: for six elements, differences between mean shifts were 0.32 V off, where 0.25 was allowed and predicting no change gives 0.44. That supports a large change's direction, and not its size. The other quantities are unchecked. No measured shift was compared for Rb.", "limits": "There is no silicon channel, gate metal or fixed charge, and the layer was put at the interface by hand. The potentials have no explicit long-range electrostatics. PET-MAD's energies favour large dipoles more than r²SCAN's do, so it probably exaggerates differences between layers. The slab's free faces can set its gap. The melt's height is fixed by an assumed volume for each oxide, which the added thickness mostly repeats.", "note": "This is one small glass. Its step scatters from glass to glass by 0.6 to 1.2 V, depending on the layer, so only the mean of many is a prediction. A state's shares are as the DFT code divides it among the atoms, and another division would give other shares.", "zero_of_the_shifts": "The blank only adds HfO₂ to HfO₂, which should shift nothing, yet its vacuum step lies 0.26 ± 0.05 V from that of the stack with no layer, for an unknown cause. So the zero of these shifts is unsure by about that much, and those from the blank were mostly more negative than the measured ones.", "threshold_shift_of_all_cells_V": {"mean": -2.166, "standard_error": 0.126, "cells": 112, "mean_from_the_stack_with_no_layer": -1.906}, "r2SCAN": {"vacuum_step_hafnia_less_silica_eV": 0.049, "slab_gap_eV": 3.796, "highest_filled_state_shares": {"O": 0.95, "Si": 0.0, "Hf": 0.05, "Rb": 0.0}, "lowest_empty_state_shares": {"O": 0.59, "Si": 0.15, "Hf": 0.02, "Rb": 0.23}, "threshold_shift_V": -1.955, "largest_force_left_eV_per_angstrom": 0.815, "dopants": {"Rb": {"effective_coordination_number": 5.06, "oxygen_bond_angstrom": 2.895, "share_of_its_oxygens_on_Si": 0.66, "share_of_its_oxygens_on_Hf": 0.38}}, "Si_O_Si_bridges": 46, "oxygens_on_one_Si": 5, "O_O_bonds": 0}, "structure_from_the_learned_potentials": {"cell_angstrom": [10.5, 10.5, 30.0], "elements": "O O O O O Si O Si O O O O Si O Si O Si O Si O O O O Si O Si Si Si O Si O O O Si O Si Si O Si Si O O Si O O Si O Si O O O O O O O Si Si O O O O Si O O O O O O Si O O Si O Hf O O O O Hf Hf O O Hf O O Hf O O Hf O Hf O O O O O Hf O Hf O O O O O O O Hf O O O Hf Hf Hf O O Hf O Hf Hf O O O Hf Hf Hf O O O O O O Hf Hf Hf O O Hf O O O O O O Hf Rb O O Rb Rb O Rb Rb O Rb Rb Rb", "tags": "000101110101011001100000000101101110000000101101110011000101111110111101122221211211221121212222121122221221211221121212221111222112111211111212111111111111", "positions_angstrom": [[1.98, 3.914, 8.246], [7.871, 2.614, 8.364], [5.545, 5.747, 6.868], [5.416, 8.251, 10.761], [4.013, 0.08, 6.288], [1.641, 1.526, 12.331], [3.254, 4.534, 10.705], [1.914, 4.572, 11.625], [9.98, 6.447, 5.486], [9.468, 2.969, 13.039], [4.756, 4.007, 8.636], [5.887, 0.543, 11.722], [0.583, 4.335, 8.976], [7.262, 9.922, 9.78], [6.206, 8.207, 12.255], [0.914, 9.46, 9.226], [7.845, 2.907, 6.749], [1.541, 3.121, 12.176], [2.078, 0.03, 9.833], [8.814, 4.104, 6.228], [8.344, 1.584, 5.914], [6.611, 7.559, 8.545], [1.002, 4.284, 5.832], [5.262, 9.753, 6.904], [1.362, 9.98, 6.712], [8.335, 0.04, 6.436], [10.143, 5.045, 6.327], [9.406, 1.472, 13.682], [5.351, 8.254, 6.281], [6.014, 5.128, 12.494], [0.536, 0.967, 13.379], [2.798, 0.661, 8.54], [9.472, 5.603, 12.585], [7.563, 0.112, 11.38], [3.242, 1.155, 12.639], [9.176, 7.733, 6.125], [5.084, 4.227, 7.066], [10.095, 8.07, 7.421], [2.203, 3.553, 6.658], [0.196, 9.522, 7.777], [6.27, 3.27, 6.498], [4.989, 9.603, 8.491], [4.315, 0.8, 11.409], [9.394, 0.018, 7.691], [8.463, 1.315, 10.578], [4.552, 3.714, 10.215], [2.123, 1.965, 6.353], [3.282, 5.535, 14.197], [8.319, 0.558, 12.864], [5.738, 4.42, 11.036], [6.756, 10.362, 6.775], [8.835, 9.25, 5.507], [5.459, 8.797, 13.48], [7.649, 8.963, 11.937], [10.26, 2.956, 9.148], [2.582, 0.539, 6.94], [6.294, 7.138, 6.998], [3.414, 10.08, 10.679], [7.734, 7.048, 6.317], [6.625, 6.613, 12.294], [8.484, 3.927, 10.747], [8.724, 4.242, 12.388], [7.213, 4.226, 13.123], [2.165, 5.517, 12.889], [1.253, 0.948, 10.847], [10.331, 5.324, 7.929], [4.33, 2.136, 10.46], [0.88, 5.089, 10.4], [8.74, 2.652, 9.755], [4.713, 5.184, 13.405], [3.7, 4.014, 6.25], [6.112, 8.881, 9.447], [7.292, 2.542, 18.825], [1.8, 7.36, 22.986], [5.297, 0.677, 24.514], [0.049, 0.99, 22.687], [5.296, 3.484, 24.452], [8.938, 4.76, 19.988], [8.8, 2.11, 22.981], [1.704, 1.056, 19.191], [0.071, 10.406, 18.651], [1.797, 0.677, 24.509], [0.012, 8.793, 20.294], [2.82, 2.807, 18.626], [5.301, 8.737, 24.46], [5.301, 7.361, 22.99], [9.078, 1.507, 15.218], [1.762, 2.266, 20.875], [3.55, 10.026, 24.085], [1.839, 7.598, 20.904], [0.051, 10.028, 24.083], [3.177, 4.24, 15.212], [3.549, 0.992, 22.694], [8.8, 5.925, 24.511], [5.295, 5.924, 24.513], [7.054, 8.769, 22.508], [8.841, 1.05, 19.124], [0.049, 6.244, 22.692], [7.285, 3.753, 20.403], [1.557, 4.861, 20.42], [1.798, 5.924, 24.507], [3.549, 6.244, 22.691], [1.796, 3.484, 24.446], [7.049, 6.245, 22.698], [0.42, 7.613, 18.731], [3.543, 3.514, 22.496], [0.047, 4.773, 24.076], [5.254, 7.694, 20.852], [0.049, 8.764, 22.505], [6.794, 7.843, 18.653], [10.463, 3.659, 20.383], [3.545, 4.774, 24.078], [5.298, 2.11, 22.984], [3.773, 5.164, 19.279], [3.525, 0.199, 18.723], [7.051, 10.027, 24.09], [5.23, 5.536, 17.209], [1.798, 2.109, 22.978], [5.346, 6.561, 19.019], [1.803, 8.735, 24.455], [8.798, 3.486, 24.45], [0.044, 3.515, 22.493], [3.725, 4.225, 17.198], [1.943, 6.411, 19.123], [3.629, 9.137, 20.356], [6.159, 5.246, 20.17], [7.047, 3.518, 22.498], [7.05, 0.995, 22.7], [8.801, 8.736, 24.463], [8.872, 2.251, 20.883], [8.807, 10.136, 20.488], [7.048, 4.775, 24.082], [3.33, 3.629, 20.394], [5.445, 1.286, 18.858], [8.804, 7.708, 20.878], [8.804, 0.678, 24.511], [7.089, 8.95, 20.273], [10.492, 2.434, 18.782], [3.546, 7.771, 18.796], [5.377, 10.209, 20.42], [7.099, 0.077, 18.55], [3.558, 8.768, 22.504], [1.784, 10.091, 20.566], [8.801, 7.363, 22.991], [0.476, 3.557, 15.892], [1.976, 5.318, 17.455], [3.141, 6.928, 14.888], [1.831, 8.662, 16.509], [8.887, 6.845, 10.171], [5.159, 2.524, 20.564], [7.338, 3.91, 16.396], [5.454, 7.979, 15.94], [4.997, 2.48, 17.268], [6.032, 0.935, 14.655], [9.774, 8.008, 13.577], [3.172, 7.109, 9.485]]}, "structure_after_r2SCAN": {"cell_angstrom": [10.5, 10.5, 30.0], "elements": "O O O O O Si O Si O O O O Si O Si O Si O Si O O O O Si O Si Si Si O Si O O O Si O Si Si O Si Si O O Si O O Si O Si O O O O O O O Si Si O O O O Si O O O O O O Si O O Si O Hf O O O O Hf Hf O O Hf O O Hf O O Hf O Hf O O O O O Hf O Hf O O O O O O O Hf O O O Hf Hf Hf O O Hf O Hf Hf O O O Hf Hf Hf O O O O O O Hf Hf Hf O O Hf O O O O O O Hf Rb O O Rb Rb O Rb Rb O Rb Rb Rb", "tags": "000101110101011001100000000101101110000000101101110011000101111110111101122221211211221121212222121122221221211221121212221111222112111211111212111111111111", "positions_angstrom": [[1.98, 3.914, 8.246], [7.871, 2.614, 8.364], [5.545, 5.747, 6.868], [5.385, 8.229, 10.788], [4.013, 0.08, 6.288], [1.621, 1.481, 12.313], [3.207, 4.326, 10.708], [1.844, 4.456, 11.557], [9.98, 6.447, 5.486], [9.304, 2.805, 13.305], [4.756, 4.007, 8.636], [5.874, 0.447, 11.795], [0.583, 4.335, 8.976], [7.208, 9.877, 9.798], [6.304, 8.047, 12.166], [0.914, 9.46, 9.226], [7.845, 2.907, 6.749], [1.367, 3.046, 12.145], [2.084, 0.002, 9.806], [8.814, 4.104, 6.228], [8.344, 1.584, 5.914], [6.611, 7.559, 8.545], [1.002, 4.284, 5.832], [5.262, 9.753, 6.904], [1.362, 9.98, 6.712], [8.335, 0.04, 6.436], [10.143, 5.045, 6.327], [9.422, 1.231, 13.739], [5.351, 8.254, 6.281], [6.016, 5.071, 12.383], [0.572, 0.874, 13.386], [2.798, 0.661, 8.54], [9.386, 5.445, 12.916], [7.562, 0.032, 11.36], [3.236, 1.164, 12.597], [9.176, 7.733, 6.125], [5.084, 4.227, 7.066], [10.095, 8.07, 7.421], [2.203, 3.553, 6.658], [0.196, 9.522, 7.777], [6.27, 3.27, 6.498], [4.989, 9.603, 8.491], [4.343, 0.787, 11.386], [9.394, 0.018, 7.691], [8.453, 1.248, 10.549], [4.549, 3.647, 10.175], [2.123, 1.965, 6.353], [3.248, 5.465, 14.015], [8.36, 0.423, 12.817], [5.758, 4.299, 10.983], [6.756, 10.362, 6.775], [8.835, 9.25, 5.507], [5.642, 8.393, 13.527], [7.683, 8.877, 11.897], [10.26, 2.956, 9.148], [2.582, 0.539, 6.94], [6.294, 7.138, 6.998], [3.43, 10.086, 10.656], [7.734, 7.048, 6.317], [6.769, 6.471, 12.042], [8.554, 3.813, 10.892], [8.666, 4.101, 12.562], [7.087, 4.132, 13.16], [2.056, 5.412, 12.827], [1.246, 0.864, 10.857], [10.331, 5.324, 7.929], [4.421, 2.05, 10.384], [0.83, 5.071, 10.406], [8.749, 2.617, 9.778], [4.647, 5.412, 13.118], [3.7, 4.014, 6.25], [6.06, 8.835, 9.442], [7.263, 2.245, 18.332], [1.767, 7.05, 22.466], [5.264, 0.366, 23.994], [0.016, 0.68, 22.167], [5.263, 3.174, 23.931], [8.94, 4.42, 19.412], [8.768, 1.799, 22.461], [1.692, 0.744, 18.651], [0.078, 10.061, 18.096], [1.764, 0.367, 23.989], [-0.026, 8.493, 19.775], [2.813, 2.503, 18.123], [5.268, 8.427, 23.94], [5.268, 7.051, 22.47], [9.111, 1.027, 15.26], [1.733, 1.945, 20.343], [3.518, 9.715, 23.565], [1.802, 7.316, 20.383], [0.018, 9.717, 23.563], [3.234, 4.041, 14.819], [3.516, 0.681, 22.173], [8.767, 5.614, 23.991], [5.262, 5.613, 23.993], [7.021, 8.459, 21.988], [8.8, 0.742, 18.464], [0.016, 5.933, 22.171], [7.286, 3.44, 19.915], [1.525, 4.539, 19.905], [1.765, 5.613, 23.987], [3.516, 5.934, 22.171], [1.763, 3.174, 23.926], [7.016, 5.934, 22.178], [0.337, 7.266, 18.235], [3.51, 3.203, 21.976], [0.014, 4.463, 23.556], [5.233, 7.392, 20.326], [0.016, 8.454, 21.985], [6.748, 7.609, 18.08], [10.439, 3.308, 19.86], [3.512, 4.464, 23.557], [5.265, 1.799, 22.464], [3.782, 4.876, 18.824], [3.516, -0.108, 18.164], [7.018, 9.717, 23.569], [5.191, 5.357, 16.672], [1.765, 1.798, 22.458], [5.323, 6.297, 18.495], [1.77, 8.425, 23.935], [8.765, 3.175, 23.93], [0.011, 3.205, 21.973], [3.754, 3.967, 16.798], [1.913, 6.116, 18.648], [3.607, 8.85, 19.848], [6.249, 4.962, 19.518], [7.014, 3.208, 21.978], [7.017, 0.684, 22.18], [8.768, 8.426, 23.943], [8.863, 1.921, 20.336], [8.734, 9.837, 19.833], [7.015, 4.464, 23.562], [3.284, 3.319, 19.903], [5.446, 1.01, 18.365], [8.762, 7.419, 20.345], [8.771, 0.368, 23.99], [7.071, 8.613, 19.778], [10.48, 2.108, 18.221], [3.49, 7.494, 18.305], [5.385, 9.922, 19.864], [7.032, -0.149, 17.806], [3.525, 8.457, 21.984], [1.769, 9.802, 20.034], [8.768, 7.053, 22.471], [0.508, 3.456, 15.538], [1.978, 5.046, 16.978], [2.973, 6.87, 14.665], [1.066, 8.519, 16.009], [9.076, 6.863, 10.419], [5.144, 2.253, 20.061], [7.444, 3.898, 16.221], [4.609, 8.512, 16.034], [5.002, 2.246, 16.783], [6.221, 0.83, 14.686], [8.159, 7.548, 14.673], [2.86, 7.955, 12.239]]}, "run_times": ["melt and quench of 2 cells with the learned potential PET-MAD, 64 runs (156 atoms): 2,021 to 5,232 s each on 4 vCPUs (AMD EPYC, Intel Xeon).", "r²SCAN relaxation, 121 runs (156 atoms): 140 to 1,164 s each on 16 vCPUs (AMD EPYC, Intel Xeon).", "HSE06 single point, 4 runs (156 atoms): 389 to 1,005 s each on 16 vCPUs (AMD EPYC, Intel Xeon)."]}